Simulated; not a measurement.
{"formula": "KLiBeF4", "space_group": "P6_3", "property": "Pockels effect", "method": {"name": "r²SCAN perturbation theory for χ⁽²⁾, the Raman tensors, the Born charges and the vibrations at Γ, in a clamped cell at 0 K and at low optical frequency", "program": "The DFT code, with our own scripts for combining those by Veithen, Gonze and Ghosez's formula", "known_error": "In our tests on ten bulk crystals with gaps over 1.5 eV in r²SCAN, a main entry was typically 16% from the measured one and 0.6 to 1.3 times it, but three or four times off against films of AlN and GaN, and other entries were rougher."}, "notes": ["r is in Voigt's notation, with x along a and z along c. Symmetry gives the entries that aren't listed, and all change sign in the inverted crystal.", "Each largest value is over all polarisations of the light and directions of the field. The field's sense, which isn't given, is the one that makes r positive, and its parts' signs follow that.", "A field E changes the refractive index n by −n³rE/2.", "The remaining notes are on the crystal's structure and ground state.", "The gap of a halide in r²SCAN is typically 25 to 35% too narrow, by our tests."], "values": {"largest_r_pm_per_V": 0.66, "largest_n3r_pm_per_V": 1.6, "largest_n3r_over_the_permittivity_along_the_field_pm_per_V": 0.33, "of_the_largest_r": {"light_polarised": "along c", "field": "along c", "electrons_part_pm_per_V": 0.21, "ions_part_pm_per_V": 0.45, "clamped_permittivity_along_the_field": 4.8, "vibrations_that_give_most": [{"frequency_cm-1": 132, "part_pm_per_V": 0.19, "kinetic_energy": "70% on K and 26% on F"}, {"frequency_cm-1": 219, "part_pm_per_V": 0.12, "kinetic_energy": "98% on F"}, {"frequency_cm-1": 362, "part_pm_per_V": 0.08, "kinetic_energy": "74% on F and 21% on Li"}]}, "r_pm_per_V": {"r33": -0.66, "r41": 0.21, "r13": 0.17, "r51": 0.08}, "electrons_parts_pm_per_V": {"r33": -0.21, "r41": 0.0, "r13": 0.12, "r51": 0.12}, "ions_parts_pm_per_V": {"r33": -0.45, "r41": 0.21, "r13": 0.05, "r51": -0.04}, "refractive_indices_for_light_polarised": {"across c": 1.338, "along c": 1.342}}, "structure": {"cell": {"a": 5.016, "c": 8.602}, "sites": [["K", "2a", 0, 0, 0], ["Li", "2b", "1/3", "2/3", 0.1949], ["Be", "2b", "1/3", "2/3", 0.8028], ["F", "2b", "1/3", "2/3", 0.9832], ["F", "6c", 0.0395, 0.6654, 0.7472]], "relaxed_in": "r²SCAN", "starting_structure": "a calculated one from the Materials Project"}, "ground_state": {"method": "r²SCAN", "program": "dft", "energy_above_hull_meV_per_atom": 0, "magnetic_order": "none"}, "notes_on_the_results": {"notes": ["The electrons' response keeps r²SCAN's own gap, which is about 7.8 eV on its k-mesh, though a mesh can miss the band edges. The cell is clamped, as above its acoustic resonances, so the part that a piezoelectric strain adds is left out.", "The product n³r is largest for about the same light and field as r.", "The ratio of n³r to the clamped permittivity along the field is largest for about the same light and field as r."]}, "run_times": {"this_property": ["r²SCAN DFPT Raman tensors and χ⁽²⁾ with their ground state (14 atoms, 18 k-points, 48-point k-mesh for the density and further k-points of its own for the field's response): 20 s on 16 vCPUs (AMD EPYC).", "r²SCAN DFPT Γ-point phonons, permittivity and Born charges with their ground state (14 atoms, 75 k-points, further k-points of its own for the field's response): 21 s on 16 vCPUs (AMD EPYC).", "Together these used 11 vCPU-minutes."]}}